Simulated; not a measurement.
{"formula": "Ca5Sb3", "space_group": "P6_3/mcm", "property": "phonon-limited electrical resistivity", "method": {"name": "An attempt at harmonic phonons and their coupling to the electrons by linear response in r²SCAN, without spin–orbit coupling, and then at the Boltzmann equation, whose result our own script scales to the converged plasma energy", "program": "dft", "known_error": "In our tests it gave 0.35 to 1.6 times the measured resistivities of 37 compounds, and typically 0.85 times."}, "notes": ["The second relaxation and the linear response have no dispersion forces.", "The remaining notes are on the crystal's structure and ground state.", "A real form can lie above another if it is made at high pressure or temperature. DFT can also misrank two forms, as r²SCAN puts rutile above anatase, and hcp Co above bcc."], "caution": "Some of these results are doubtful; see the notes after them.", "structure": {"cell": {"a": 9.012, "c": 6.939}, "sites": [["Ca", "4d", "1/3", "2/3", 0], ["Ca", "6g", 0.2519, 0, 0.25], ["Sb", "6g", 0.6114, 0, 0.25]], "relaxed_in": "r²SCAN+rVV10", "starting_structure": "a measured one from the Crystallography Open Database"}, "values": {"resistivity_300K_microohm_cm": null}, "ground_state": {"method": "r²SCAN+rVV10", "program": "dft", "energy_above_hull_meV_per_atom": 9, "magnetic_order": "ferromagnetic", "kind_of_order_is_decided_in_this_method": false}, "notes_on_the_results": {"notes": ["No value is given. The ground state has moments, which a run in PBEsol didn't keep, and this calculation is of the crystal without them.", "It is a semimetal or a poor metal, with a plasma energy of 0.9 eV in r²SCAN, whose few carriers depend too much on the functional and the mesh. The run for the linear response has 4.1 times as many states at the Fermi level as the ground state's, so its coupling could be that of another state. Relaxed again, its volume is 1.7% larger. The run's numbers follow all the same. They may be far off.", "The DFT code relaxed the crystal again in r²SCAN, where its volume is 1.7% larger. Linear response gave its harmonic phonons and their coupling to the electrons, on a mesh that stands for a supercell 14 Å wide. The electrons' smearing of 0.4 eV, with which the phonons were calculated, can hide a weak charge-density wave. For the sums over the Fermi surface, the phonons and their coupling were interpolated onto a much denser mesh.", "By the Boltzmann equation, phonons give a perfect crystal 851 μΩ cm at 300 K, as the inverse of its mean conductivity. It is 1397 in the plane of a and b, and 478 along c.", "Carriers, in r²SCAN: a plasma energy of 0.87 eV, 0.38 states per eV per atom at the Fermi level, and a root mean square speed of 0.15 × 10⁶ m/s. The plasma energy is a root mean square over directions. It is 0.639 in the plane of a and b, and 1.21 along c. The density of states is averaged over much less than 0.1 eV, and a mean over that range differs from it.", "Scattering: λ = 0.55, and λ_tr = 0.65 with each collision counted by how much it turns the current. Half of λ_tr comes from phonons under 7.6 meV. The lifetime, by Drude's formula, is 7.57 fs.", "In μΩ cm, the resistivity is 1207 λ_tr over the square of the plasma energy in eV, times 0.99 for how fully 300 K excites the phonons, and times 0.83 for the rest: the current favours the states that scatter least, and the bands change within kT of the Fermi level. With only the temperature and the phonons' excitation changed, as in Ziman's formula, it rises by 0.341% per K at 300 K, and falls to 189 μΩ cm at 77 K, where that formula errs high. Half of the resistivity at 77 K comes from phonons under 7.2 meV.", "The mean free path, weighted by the current, is 1.65 nm. That is so short that a real crystal's resistivity would begin to saturate, below this value. A square wire 8 nm wide along c, the best of three directions at right angles, would have 521 μΩ cm, if its walls scatter every electron diffusely. Wires in other directions may differ: in our two tests on cubic metals, they gave up to 7% more in NiAl, and about twice as much in ReO₃.", "By Drude's formula, the resistivity is scaled from the plasma energy on the Fermi surface's mesh to the converged one. The mean free path isn't scaled, and its change with the mesh isn't given. With an eighth of the points on the mesh for the Fermi surface, the resistivity comes out 1% lower, and changes by up to 2% along single directions, and the wire's differs by 2%. The full mesh's density of states is within 3% of the converged one. The phonons' own mesh wasn't refined.", "The Fermi level lies on a narrow peak, where the density of states is 32% above its mean over about 0.2 eV either way. The smeared phonons don't feel that peak, and scattering would wash it out, so λ may be too high.", "The remaining notes are on the crystal's structure and ground state.", "The crystal lies 9 meV per atom above another structure of this formula, one from the Materials Project in space group Pnma.", "The magnetic order is undecided, since a rougher run with opposed spins, which are slight within the atomic spheres, ended near or below parallel spins and wasn't followed up. DFT often gives a metal weak moments that the real one lacks, so this one's may not be real.", "The ground state's bands, in r²SCAN+rVV10, touch or overlap only slightly, and that functional can close a real gap."]}, "run_times": {"this_property": ["r²SCAN single point (16 atoms, 36 k-points): 15 s on 4 vCPUs (Intel Xeon).", "r²SCAN single point (16 atoms, 252 k-points): 13 s on 16 vCPUs (Intel Xeon).", "r²SCAN relaxation (16 atoms, 96 k-points, 5 steps): 17 s on 16 vCPUs (Intel Xeon).", "r²SCAN DFPT electron–phonon coupling with its ground state, Boltzmann resistivity and Eliashberg equations (16 atoms, 4×4×4 k-mesh, 2×2×2 q-mesh, 12×12×12 fine k- and q-mesh): 25 min on 60 vCPUs (Intel Xeon).", "Together these used 25 vCPU-hours."]}}